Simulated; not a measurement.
{"formula": "YNiIn5", "space_group": "P4/mmm", "property": "plasma frequency and Fermi velocity", "method": {"name": "r²SCAN", "program": "The DFT code and BoltzTraP2 26.3.1", "known_error": "In our tests on 28 metals, its plasma frequencies missed the measured ones by 13% in the median and were mostly too high, most of all in the magnets Fe and FeSn, at 1.7 and 2.6 times the measured."}, "notes": ["BoltzTraP2 interpolated the bands from 144 irreducible k-points. The sums over the Fermi surface are at 300 K, without spin–orbit coupling. The plasma frequency is Drude's, unscreened. All electrons are taken to have one mean free path λ, which isn't calculated. Correlations that make electrons heavier are left out."], "values": {"plasma_frequency_eV": 5.19, "rms_fermi_velocity_1e5_m_per_s": 7.45, "resistivity_times_mean_free_path_1e-16_ohm_m2": 14.6, "lowest_plasma_frequency_eV": 4.05, "highest_plasma_frequency_eV": 5.67, "resistivity_times_mean_free_path_along_best_axis_1e-16_ohm_m2": 12.5, "resistivity_times_mean_free_path_along_worst_axis_1e-16_ohm_m2": 22.0}, "structure": {"cell": {"a": 4.578, "c": 7.441}, "sites": [["Y", "1a", 0, 0, 0], ["Ni", "1b", 0, 0, 0.5], ["In", "1c", 0.5, 0.5, 0], ["In", "4i", 0, 0.5, 0.305]], "relaxed_in": "r²SCAN", "starting_structure": "a calculated one from the Alexandria database"}, "ground_state": {"method": "r²SCAN", "program": "dft", "energy_above_hull_meV_per_atom": 2, "magnetic_order": "none"}, "notes_on_the_results": {"notes": ["The plasma frequency is 5.67 eV in the ab plane and 4.05 along c, with a root mean square of 5.19. On their own k-mesh, these sums have 0.41 states per eV and atom at the Fermi level.", "The resistivity times λ is 12.5 × 10⁻¹⁶ Ω m² in the ab plane and 22.0 along c, with a harmonic mean of 14.6."]}, "run_times": {"this_property": ["r²SCAN single point with band energies, 2 runs (7 atoms, 294 k-points): 14 s (bands at 60 k-points) and 16 s (bands at 144 k-points) on 4 vCPUs (AMD EPYC).", "r²SCAN single point with band energies (7 atoms, 294 k-points, bands at 320 k-points): 11 s on 16 vCPUs (AMD EPYC).", "BoltzTraP2, band interpolation and Boltzmann transport, 2 runs (7 atoms, 5 bands): 9 s (60 irreducible k-points) and 9 s (144 irreducible k-points) on 4 vCPUs (AMD EPYC).", "Together these used 6.1 vCPU-minutes."]}}